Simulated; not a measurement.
{"series": "H₂ molecules in amorphous InGaZnO₄", "what_changes": "the rate at which its melt was cooled, of whose effect the cells' later ageing undoes a part", "about": "These values are gathered from the members' own records, and the series may have further members that aren't given here. A pair of members is compared in the methods that have both. The methods disagree on it if two put it in opposite orders, each by more than any stated margin, and it's otherwise too close to tell if one is within that margin. Signs are counted likewise. A percentage is null where the mean size is within the margin. Agreement between methods doesn't show that they're right.", "quantities": [{"quantity": "the mean over sites of the formation energy at charge 0, where H₂ stays whole, in eV", "methods_and_checks": ["Plane-wave PAW DFT, in periodic amorphous cells of about 72 metal atoms that a learned potential quenched and r²SCAN relaxed. r²SCAN found the structures, and the hybrids are single points there. DD-PBE0 has 1/ε∞ of exact exchange, and HISS is a double range-separated hybrid. \"HSE06, relaxed\" is no single point, but has each structure converged again in HSE06. At each charge DFT relaxed starting structures about the site, and for a full shell that stayed there a learned potential proposed more. The lowest form at the site was taken, which needn't be the lowest in the cell. Where hops were searched, it then settled, step by step, into any lower minimum that it reaches with its electrons kept, either over less than 0.2 eV or, if that minimum is no hop away, by a way no higher than its lowest hop. Values are for the settled form unless they say otherwise. Only intact H₂ was searched, and a split pair may lie lower. Its turning is treated as a harmonic vibration, which is crude in a wide void. A formation energy has the Fermi level at the conduction edge, counts O from ½O₂ and H from ½H₂ at rest, and has Kumagai and Oba's correction for a charge's images. A level (q/q′) is the Fermi level at which those charges tie. Levels are counted from the same method's conduction edge in the perfect cell, with its atoms at rest, so a negative one is in the gap and a positive one in the band. A site that has no such form, as one that traps nothing, has no value. Two sites of a cell that give the same values, as where they lead to one form, count once. The methods share their sites, so they can agree on a difference that is only the sites' scatter, and the margin is only about one standard error of a difference. From each method's conduction edge, 29 levels lay on average 0.57 eV higher in r²SCAN than in the RPA with G₀W₀'s edge, and 0.40 higher in HSE06 (19 and 14% of G₀W₀'s gap). DD-PBE0's and HISS's differed from the RPA's by 2 and 5% of it (root mean squares), though their gaps are 17% wider. In a larger sample r²SCAN's offset from the RPA was about 60% greater in Ga₂O₃ than in In-rich films, and HSE06's 35% (from seven and eight levels), so both probably understate a fall in levels with Ga. Shallow forms may ionise in a larger cell, and are commonest in films with little Ga. We found no measured energy of H₂ in such a film, so that is unchecked. In crystalline ZnO, r²SCAN's harmonic H–H stretch was 1.4% under the one that measured lines imply."], "members": [{"member": "cooled at 3 K/ps", "note": "Over 8 of 8 sites, with a standard error of about 0.02.", "r²SCAN": 0.18, "HSE06": 0.29, "DD-PBE0": 0.27, "HISS": 0.2, "HSE06, relaxed": 0.29}, {"member": "cooled at 10 K/ps", "note": "Over 8 of 8 sites, with a standard error of about 0.03.", "r²SCAN": 0.09, "HSE06": 0.2, "DD-PBE0": 0.18, "HISS": 0.14, "HSE06, relaxed": 0.2}, {"member": "cooled at 270 K/ps", "note": "Over 7 of 8 sites, with a standard error of about 0.05.", "r²SCAN": 0.04, "HSE06": 0.16, "DD-PBE0": 0.15, "HISS": 0.11, "HSE06, relaxed": 0.16}], "agreement": {"margin": 0.06, "all methods": {"on_each_member's_sign": {"agree": 2, "disagree": 0, "too_close_to_tell": 1}, "on_each_pair's_order": {"agree": 1, "disagree": 0, "too_close_to_tell": 2}}, "HSE06 against r²SCAN": {"on_each_member's_sign": {"agree": 2, "disagree": 0, "too_close_to_tell": 1}, "on_each_pair's_order": {"agree": 2, "disagree": 0, "too_close_to_tell": 1}, "mean_difference": 0.113, "mean_absolute_difference_as_percent_of_the_mean_size": 109.7, "mean_absolute_difference_in_changes_between_members_as_percent_of_their_mean_size": 7.1}, "DD-PBE0 against r²SCAN": {"on_each_member's_sign": {"agree": 2, "disagree": 0, "too_close_to_tell": 1}, "on_each_pair's_order": {"agree": 2, "disagree": 0, "too_close_to_tell": 1}, "mean_difference": 0.0967, "mean_absolute_difference_as_percent_of_the_mean_size": 93.5, "mean_absolute_difference_in_changes_between_members_as_percent_of_their_mean_size": 14.3}, "HISS against r²SCAN": {"on_each_member's_sign": {"agree": 2, "disagree": 0, "too_close_to_tell": 1}, "on_each_pair's_order": {"agree": 1, "disagree": 0, "too_close_to_tell": 2}, "mean_difference": 0.0467, "mean_absolute_difference_as_percent_of_the_mean_size": 45.2, "mean_absolute_difference_in_changes_between_members_as_percent_of_their_mean_size": 35.7}, "HSE06, relaxed against r²SCAN": {"on_each_member's_sign": {"agree": 2, "disagree": 0, "too_close_to_tell": 1}, "on_each_pair's_order": {"agree": 2, "disagree": 0, "too_close_to_tell": 1}, "mean_difference": 0.113, "mean_absolute_difference_as_percent_of_the_mean_size": 109.7, "mean_absolute_difference_in_changes_between_members_as_percent_of_their_mean_size": 7.1}}}, {"quantity": "the mean over sites of the barrier of the lowest hop found at charge 0 (from H₂ to one H on metal and a hydroxyl), in eV", "methods_and_checks": ["Plane-wave PAW DFT, in periodic amorphous cells of about 72 metal atoms that a learned potential quenched and r²SCAN relaxed. r²SCAN found the structures, and the hybrids are single points there. DD-PBE0 has 1/ε∞ of exact exchange, and HISS is a double range-separated hybrid. \"HSE06, relaxed\" is no single point, but has each structure converged again in HSE06. At each charge DFT relaxed starting structures about the site, and for a full shell that stayed there a learned potential proposed more. The lowest form at the site was taken, which needn't be the lowest in the cell. Where hops were searched, it then settled, step by step, into any lower minimum that it reaches with its electrons kept, either over less than 0.2 eV or, if that minimum is no hop away, by a way no higher than its lowest hop. Values are for the settled form unless they say otherwise. Only intact H₂ was searched, and a split pair may lie lower. Its turning is treated as a harmonic vibration, which is crude in a wide void. A hop moves an O or H by over 1.5 Å to another site, or changes what an H is bonded to. It keeps any trapped electrons at every minimum and saddle on its way, and in r²SCAN has a barrier back of at least 0.15 eV. Its barrier is r²SCAN's highest saddle over the start, with no zero-point energy or correction for images. Where it has several, those within 0.1 eV of that one were tested too, and some lower ones, as where its prefactor is large. Its rate adds the waiting time over any of them that lengthens the wait by a quarter or more in some method. An untested one may still be the slowest. A rate is along that one way, and counts no time in any minimum but the start. A hop's end may fall further. A single hop may be undone, so these aren't the activation energies of diffusion. A hop is a site's lowest of its sort in r²SCAN, even where the defect would sooner ionise. A site has no value where none of that sort was converged, and may have none where its search suggests a lower one, so those that have one needn't be typical. Nor has it one in a method in which the hop is shallow, with a filled level at its start or a counted saddle over the conduction edge or within 0.3 eV of it. Two sites of a cell that give the same values, as where they lead to one form, count once. The methods share their sites, so they can agree on a difference that is only the sites' scatter, and the margin is only about one standard error of a difference. Against the RPA at the same structures, 36 barriers of defects with H were on average 12% lower in r²SCAN, and 7 to 8% in HSE06 and DD-PBE0, while HISS's scattered by 12%. For 24 of bare vacancies, the root mean square difference was 5% in HSE06 and DD-PBE0, 10% in r²SCAN and 14% in HISS. Converged again in cells eight times as large, in r²SCAN at the lower cutoff, 61 barriers moved by 0.10 eV (root mean square; 12% of their mean), and most where the defect rearranges the film widely. Nine more had saddles whose filled level lay over r²SCAN's conduction edge or within 0.3 eV of it, and at least four of those ionised. Even with their electrons kept at the defect, the nine fell by 25% on average (17% in HSE06 at those structures), and two by over 75%. We found no measured barrier or rate that is known to be this defect's, so these values are unchecked. Models of films' anneals and transistors' drift that were built on like calculations have missed their tests against measurements."], "members": [{"member": "cooled at 3 K/ps", "note": "Over 8 of 8 sites, with a standard error of about 0.09.", "r²SCAN": 0.6, "HSE06": 0.61, "DD-PBE0": 0.62, "HISS": 0.68, "HSE06, relaxed": 0.61}, {"member": "cooled at 10 K/ps", "note": "Over 8 of 8 sites, with a standard error of about 0.05.", "r²SCAN": 0.51, "HSE06": 0.5, "DD-PBE0": 0.52, "HISS": 0.58, "HSE06, relaxed": 0.5}, {"member": "cooled at 270 K/ps", "note": "Over 6 of 8 sites, with a standard error of about 0.07.", "r²SCAN": 0.45, "HSE06": 0.47, "DD-PBE0": 0.49, "HISS": 0.57, "HSE06, relaxed": 0.47}], "agreement": {"margin": 0.13, "all methods": {"on_each_member's_sign": {"agree": 3, "disagree": 0}, "on_each_pair's_order": {"agree": 0, "disagree": 0, "too_close_to_tell": 3}}, "HSE06 against r²SCAN": {"on_each_member's_sign": {"agree": 3, "disagree": 0}, "on_each_pair's_order": {"agree": 1, "disagree": 0, "too_close_to_tell": 2}, "mean_difference": 0.00667, "mean_absolute_difference_as_percent_of_the_mean_size": 2.6, "mean_absolute_difference_in_changes_between_members_as_percent_of_their_mean_size": null}, "DD-PBE0 against r²SCAN": {"on_each_member's_sign": {"agree": 3, "disagree": 0}, "on_each_pair's_order": {"agree": 0, "disagree": 0, "too_close_to_tell": 3}, "mean_difference": 0.0233, "mean_absolute_difference_as_percent_of_the_mean_size": 4.5, "mean_absolute_difference_in_changes_between_members_as_percent_of_their_mean_size": null}, "HISS against r²SCAN": {"on_each_member's_sign": {"agree": 3, "disagree": 0}, "on_each_pair's_order": {"agree": 0, "disagree": 0, "too_close_to_tell": 3}, "mean_difference": 0.09, "mean_absolute_difference_as_percent_of_the_mean_size": 17.3, "mean_absolute_difference_in_changes_between_members_as_percent_of_their_mean_size": null}, "HSE06, relaxed against r²SCAN": {"on_each_member's_sign": {"agree": 3, "disagree": 0}, "on_each_pair's_order": {"agree": 1, "disagree": 0, "too_close_to_tell": 2}, "mean_difference": 0.00667, "mean_absolute_difference_as_percent_of_the_mean_size": 2.6, "mean_absolute_difference_in_changes_between_members_as_percent_of_their_mean_size": null}}}, {"quantity": "the mean over sites of log10 of the rate per second of the lowest hop found at charge 0 (from H₂ to one H on metal and a hydroxyl), at 400 °C", "methods_and_checks": ["Plane-wave PAW DFT, in periodic amorphous cells of about 72 metal atoms that a learned potential quenched and r²SCAN relaxed. r²SCAN found the structures, and the hybrids are single points there. DD-PBE0 has 1/ε∞ of exact exchange, and HISS is a double range-separated hybrid. \"HSE06, relaxed\" is no single point, but has each structure converged again in HSE06. At each charge DFT relaxed starting structures about the site, and for a full shell that stayed there a learned potential proposed more. The lowest form at the site was taken, which needn't be the lowest in the cell. Where hops were searched, it then settled, step by step, into any lower minimum that it reaches with its electrons kept, either over less than 0.2 eV or, if that minimum is no hop away, by a way no higher than its lowest hop. Values are for the settled form unless they say otherwise. Only intact H₂ was searched, and a split pair may lie lower. Its turning is treated as a harmonic vibration, which is crude in a wide void. A hop moves an O or H by over 1.5 Å to another site, or changes what an H is bonded to. It keeps any trapped electrons at every minimum and saddle on its way, and in r²SCAN has a barrier back of at least 0.15 eV. Its barrier is r²SCAN's highest saddle over the start, with no zero-point energy or correction for images. Where it has several, those within 0.1 eV of that one were tested too, and some lower ones, as where its prefactor is large. Its rate adds the waiting time over any of them that lengthens the wait by a quarter or more in some method. An untested one may still be the slowest. A rate is along that one way, and counts no time in any minimum but the start. A hop's end may fall further. A single hop may be undone, so these aren't the activation energies of diffusion. A hop is a site's lowest of its sort in r²SCAN, even where the defect would sooner ionise. A site has no value where none of that sort was converged, and may have none where its search suggests a lower one, so those that have one needn't be typical. Nor has it one in a method in which the hop is shallow, with a filled level at its start or a counted saddle over the conduction edge or within 0.3 eV of it. Rates are from harmonic transition-state theory with quantum modes and no thermal expansion, times Skodje and Truhlar's tunnelling factor for a parabolic barrier. A prefactor is one saddle's rate divided by exp(−barrier/kT), so it includes the zero-point energy, which the barrier leaves out. Every method's rate has r²SCAN's prefactor, in which any other mode within 15 cm⁻¹ of zero counts as 15. Two sites of a cell that give the same values, as where they lead to one form, count once. The methods share their sites, so they can agree on a difference that is only the sites' scatter, and the margin is only about one standard error of a difference. Against the RPA at the same structures, 36 barriers of defects with H were on average 12% lower in r²SCAN, and 7 to 8% in HSE06 and DD-PBE0, while HISS's scattered by 12%. For 24 of bare vacancies, the root mean square difference was 5% in HSE06 and DD-PBE0, 10% in r²SCAN and 14% in HISS. Converged again in cells eight times as large, in r²SCAN at the lower cutoff, 61 barriers moved by 0.10 eV (root mean square; 12% of their mean), and most where the defect rearranges the film widely. Nine more had saddles whose filled level lay over r²SCAN's conduction edge or within 0.3 eV of it, and at least four of those ionised. Even with their electrons kept at the defect, the nine fell by 25% on average (17% in HSE06 at those structures), and two by over 75%. We found no measured barrier or rate that is known to be this defect's, so these values are unchecked. Models of films' anneals and transistors' drift that were built on like calculations have missed their tests against measurements."], "members": [{"member": "cooled at 3 K/ps", "note": "Over 8 of 8 sites, with a standard error of about 0.66.", "r²SCAN": 8.1, "HSE06": 8.1, "DD-PBE0": 8.0, "HISS": 7.5, "HSE06, relaxed": 8.1}, {"member": "cooled at 10 K/ps", "note": "Over 8 of 8 sites, with a standard error of about 0.47.", "r²SCAN": 8.7, "HSE06": 8.7, "DD-PBE0": 8.7, "HISS": 8.2, "HSE06, relaxed": 8.7}, {"member": "cooled at 270 K/ps", "note": "Over 6 of 8 sites, with a standard error of about 0.47.", "r²SCAN": 8.9, "HSE06": 8.8, "DD-PBE0": 8.7, "HISS": 8.0, "HSE06, relaxed": 8.8}], "agreement": {"margin": 0.93, "all methods": {"on_each_member's_sign": {"agree": 3, "disagree": 0}, "on_each_pair's_order": {"agree": 0, "disagree": 0, "too_close_to_tell": 3}}, "HSE06 against r²SCAN": {"on_each_member's_sign": {"agree": 3, "disagree": 0}, "on_each_pair's_order": {"agree": 0, "disagree": 0, "too_close_to_tell": 3}, "mean_difference": -0.0333, "mean_absolute_difference_as_percent_of_the_mean_size": 0.4, "mean_absolute_difference_in_changes_between_members_as_percent_of_their_mean_size": null}, "DD-PBE0 against r²SCAN": {"on_each_member's_sign": {"agree": 3, "disagree": 0}, "on_each_pair's_order": {"agree": 0, "disagree": 0, "too_close_to_tell": 3}, "mean_difference": -0.1, "mean_absolute_difference_as_percent_of_the_mean_size": 1.2, "mean_absolute_difference_in_changes_between_members_as_percent_of_their_mean_size": null}, "HISS against r²SCAN": {"on_each_member's_sign": {"agree": 3, "disagree": 0}, "on_each_pair's_order": {"agree": 0, "disagree": 0, "too_close_to_tell": 3}, "mean_difference": -0.667, "mean_absolute_difference_as_percent_of_the_mean_size": 7.8, "mean_absolute_difference_in_changes_between_members_as_percent_of_their_mean_size": null}, "HSE06, relaxed against r²SCAN": {"on_each_member's_sign": {"agree": 3, "disagree": 0}, "on_each_pair's_order": {"agree": 0, "disagree": 0, "too_close_to_tell": 3}, "mean_difference": -0.0333, "mean_absolute_difference_as_percent_of_the_mean_size": 0.4, "mean_absolute_difference_in_changes_between_members_as_percent_of_their_mean_size": null}}}, {"quantity": "the mean over sites of the barrier of the lowest hop found at charge 0 (H₂ moves to another place), in eV", "methods_and_checks": ["Plane-wave PAW DFT, in periodic amorphous cells of about 72 metal atoms that a learned potential quenched and r²SCAN relaxed. r²SCAN found the structures, and the hybrids are single points there. DD-PBE0 has 1/ε∞ of exact exchange, and HISS is a double range-separated hybrid. \"HSE06, relaxed\" is no single point, but has each structure converged again in HSE06. At each charge DFT relaxed starting structures about the site, and for a full shell that stayed there a learned potential proposed more. The lowest form at the site was taken, which needn't be the lowest in the cell. Where hops were searched, it then settled, step by step, into any lower minimum that it reaches with its electrons kept, either over less than 0.2 eV or, if that minimum is no hop away, by a way no higher than its lowest hop. Values are for the settled form unless they say otherwise. Only intact H₂ was searched, and a split pair may lie lower. Its turning is treated as a harmonic vibration, which is crude in a wide void. A hop moves an O or H by over 1.5 Å to another site, or changes what an H is bonded to. It keeps any trapped electrons at every minimum and saddle on its way, and in r²SCAN has a barrier back of at least 0.15 eV. Its barrier is r²SCAN's highest saddle over the start, with no zero-point energy or correction for images. Where it has several, those within 0.1 eV of that one were tested too, and some lower ones, as where its prefactor is large. Its rate adds the waiting time over any of them that lengthens the wait by a quarter or more in some method. An untested one may still be the slowest. A rate is along that one way, and counts no time in any minimum but the start. A hop's end may fall further. A single hop may be undone, so these aren't the activation energies of diffusion. A hop is a site's lowest of its sort in r²SCAN, even where the defect would sooner ionise. A site has no value where none of that sort was converged, and may have none where its search suggests a lower one, so those that have one needn't be typical. Nor has it one in a method in which the hop is shallow, with a filled level at its start or a counted saddle over the conduction edge or within 0.3 eV of it. Two sites of a cell that give the same values, as where they lead to one form, count once. The methods share their sites, so they can agree on a difference that is only the sites' scatter, and the margin is only about one standard error of a difference. Against the RPA at the same structures, 36 barriers of defects with H were on average 12% lower in r²SCAN, and 7 to 8% in HSE06 and DD-PBE0, while HISS's scattered by 12%. For 24 of bare vacancies, the root mean square difference was 5% in HSE06 and DD-PBE0, 10% in r²SCAN and 14% in HISS. Converged again in cells eight times as large, in r²SCAN at the lower cutoff, 61 barriers moved by 0.10 eV (root mean square; 12% of their mean), and most where the defect rearranges the film widely. Nine more had saddles whose filled level lay over r²SCAN's conduction edge or within 0.3 eV of it, and at least four of those ionised. Even with their electrons kept at the defect, the nine fell by 25% on average (17% in HSE06 at those structures), and two by over 75%. We found no measured barrier or rate that is known to be this defect's, so these values are unchecked. Models of films' anneals and transistors' drift that were built on like calculations have missed their tests against measurements."], "members": [{"member": "cooled at 3 K/ps", "note": "Over 7 of 8 sites, with a standard error of about 0.15.", "r²SCAN": 0.8, "HSE06": 0.78, "DD-PBE0": 0.78, "HISS": 0.8, "HSE06, relaxed": 0.78}, {"member": "cooled at 10 K/ps", "note": "Over 8 of 8 sites, with a standard error of about 0.16.", "r²SCAN": 0.91, "HSE06": 0.91, "DD-PBE0": 0.91, "HISS": 0.94, "HSE06, relaxed": 0.91}, {"member": "cooled at 270 K/ps", "note": "Over 7 of 8 sites, with a standard error of about 0.18.", "r²SCAN": 0.69, "HSE06": 0.68, "DD-PBE0": 0.67, "HISS": 0.69, "HSE06, relaxed": 0.68}], "agreement": {"margin": 0.26, "all methods": {"on_each_member's_sign": {"agree": 3, "disagree": 0}, "on_each_pair's_order": {"agree": 0, "disagree": 0, "too_close_to_tell": 3}}, "HSE06 against r²SCAN": {"on_each_member's_sign": {"agree": 3, "disagree": 0}, "on_each_pair's_order": {"agree": 0, "disagree": 0, "too_close_to_tell": 3}, "mean_difference": -0.01, "mean_absolute_difference_as_percent_of_the_mean_size": 1.2, "mean_absolute_difference_in_changes_between_members_as_percent_of_their_mean_size": null}, "DD-PBE0 against r²SCAN": {"on_each_member's_sign": {"agree": 3, "disagree": 0}, "on_each_pair's_order": {"agree": 0, "disagree": 0, "too_close_to_tell": 3}, "mean_difference": -0.0133, "mean_absolute_difference_as_percent_of_the_mean_size": 1.7, "mean_absolute_difference_in_changes_between_members_as_percent_of_their_mean_size": null}, "HISS against r²SCAN": {"on_each_member's_sign": {"agree": 3, "disagree": 0}, "on_each_pair's_order": {"agree": 0, "disagree": 0, "too_close_to_tell": 3}, "mean_difference": 0.01, "mean_absolute_difference_as_percent_of_the_mean_size": 1.2, "mean_absolute_difference_in_changes_between_members_as_percent_of_their_mean_size": null}, "HSE06, relaxed against r²SCAN": {"on_each_member's_sign": {"agree": 3, "disagree": 0}, "on_each_pair's_order": {"agree": 0, "disagree": 0, "too_close_to_tell": 3}, "mean_difference": -0.01, "mean_absolute_difference_as_percent_of_the_mean_size": 1.2, "mean_absolute_difference_in_changes_between_members_as_percent_of_their_mean_size": null}}}, {"quantity": "the mean over sites of log10 of the rate per second of the lowest hop found at charge 0 (H₂ moves to another place), at 400 °C", "methods_and_checks": ["Plane-wave PAW DFT, in periodic amorphous cells of about 72 metal atoms that a learned potential quenched and r²SCAN relaxed. r²SCAN found the structures, and the hybrids are single points there. DD-PBE0 has 1/ε∞ of exact exchange, and HISS is a double range-separated hybrid. \"HSE06, relaxed\" is no single point, but has each structure converged again in HSE06. At each charge DFT relaxed starting structures about the site, and for a full shell that stayed there a learned potential proposed more. The lowest form at the site was taken, which needn't be the lowest in the cell. Where hops were searched, it then settled, step by step, into any lower minimum that it reaches with its electrons kept, either over less than 0.2 eV or, if that minimum is no hop away, by a way no higher than its lowest hop. Values are for the settled form unless they say otherwise. Only intact H₂ was searched, and a split pair may lie lower. Its turning is treated as a harmonic vibration, which is crude in a wide void. A hop moves an O or H by over 1.5 Å to another site, or changes what an H is bonded to. It keeps any trapped electrons at every minimum and saddle on its way, and in r²SCAN has a barrier back of at least 0.15 eV. Its barrier is r²SCAN's highest saddle over the start, with no zero-point energy or correction for images. Where it has several, those within 0.1 eV of that one were tested too, and some lower ones, as where its prefactor is large. Its rate adds the waiting time over any of them that lengthens the wait by a quarter or more in some method. An untested one may still be the slowest. A rate is along that one way, and counts no time in any minimum but the start. A hop's end may fall further. A single hop may be undone, so these aren't the activation energies of diffusion. A hop is a site's lowest of its sort in r²SCAN, even where the defect would sooner ionise. A site has no value where none of that sort was converged, and may have none where its search suggests a lower one, so those that have one needn't be typical. Nor has it one in a method in which the hop is shallow, with a filled level at its start or a counted saddle over the conduction edge or within 0.3 eV of it. Rates are from harmonic transition-state theory with quantum modes and no thermal expansion, times Skodje and Truhlar's tunnelling factor for a parabolic barrier. A prefactor is one saddle's rate divided by exp(−barrier/kT), so it includes the zero-point energy, which the barrier leaves out. Every method's rate has r²SCAN's prefactor, in which any other mode within 15 cm⁻¹ of zero counts as 15. Two sites of a cell that give the same values, as where they lead to one form, count once. The methods share their sites, so they can agree on a difference that is only the sites' scatter, and the margin is only about one standard error of a difference. Against the RPA at the same structures, 36 barriers of defects with H were on average 12% lower in r²SCAN, and 7 to 8% in HSE06 and DD-PBE0, while HISS's scattered by 12%. For 24 of bare vacancies, the root mean square difference was 5% in HSE06 and DD-PBE0, 10% in r²SCAN and 14% in HISS. Converged again in cells eight times as large, in r²SCAN at the lower cutoff, 61 barriers moved by 0.10 eV (root mean square; 12% of their mean), and most where the defect rearranges the film widely. Nine more had saddles whose filled level lay over r²SCAN's conduction edge or within 0.3 eV of it, and at least four of those ionised. Even with their electrons kept at the defect, the nine fell by 25% on average (17% in HSE06 at those structures), and two by over 75%. We found no measured barrier or rate that is known to be this defect's, so these values are unchecked. Models of films' anneals and transistors' drift that were built on like calculations have missed their tests against measurements."], "members": [{"member": "cooled at 3 K/ps", "note": "Over 6 of 8 sites, with a standard error of about 1.05.", "r²SCAN": 5.3, "HSE06": 5.5, "DD-PBE0": 5.5, "HISS": 5.4, "HSE06, relaxed": 5.5}, {"member": "cooled at 10 K/ps", "note": "Over 8 of 8 sites, with a standard error of about 1.25.", "r²SCAN": 5.5, "HSE06": 5.5, "DD-PBE0": 5.5, "HISS": 5.3, "HSE06, relaxed": 5.5}, {"member": "cooled at 270 K/ps", "note": "Over 7 of 8 sites, with a standard error of about 1.59.", "r²SCAN": 7.0, "HSE06": 7.1, "DD-PBE0": 7.1, "HISS": 6.9, "HSE06, relaxed": 7.0}], "agreement": {"margin": 2.24, "all methods": {"on_each_member's_sign": {"agree": 3, "disagree": 0}, "on_each_pair's_order": {"agree": 0, "disagree": 0, "too_close_to_tell": 3}}, "HSE06 against r²SCAN": {"on_each_member's_sign": {"agree": 3, "disagree": 0}, "on_each_pair's_order": {"agree": 0, "disagree": 0, "too_close_to_tell": 3}, "mean_difference": 0.1, "mean_absolute_difference_as_percent_of_the_mean_size": 1.7, "mean_absolute_difference_in_changes_between_members_as_percent_of_their_mean_size": null}, "DD-PBE0 against r²SCAN": {"on_each_member's_sign": {"agree": 3, "disagree": 0}, "on_each_pair's_order": {"agree": 0, "disagree": 0, "too_close_to_tell": 3}, "mean_difference": 0.1, "mean_absolute_difference_as_percent_of_the_mean_size": 1.7, "mean_absolute_difference_in_changes_between_members_as_percent_of_their_mean_size": null}, "HISS against r²SCAN": {"on_each_member's_sign": {"agree": 3, "disagree": 0}, "on_each_pair's_order": {"agree": 0, "disagree": 0, "too_close_to_tell": 3}, "mean_difference": -0.0667, "mean_absolute_difference_as_percent_of_the_mean_size": 2.2, "mean_absolute_difference_in_changes_between_members_as_percent_of_their_mean_size": null}, "HSE06, relaxed against r²SCAN": {"on_each_member's_sign": {"agree": 3, "disagree": 0}, "on_each_pair's_order": {"agree": 0, "disagree": 0, "too_close_to_tell": 3}, "mean_difference": 0.0667, "mean_absolute_difference_as_percent_of_the_mean_size": 1.1, "mean_absolute_difference_in_changes_between_members_as_percent_of_their_mean_size": null}}}]}